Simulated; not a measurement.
{"formula": "TeCl4", "space_group": "C2/c", "property": "relaxed structure and ground state", "method": {"name": "BEEF-vdW", "program": "VASP 6.6.1", "in_general": "The crystal is relaxed with density functional theory in VASP, a plane-wave PAW code, using BEEF-vdW, a nonlocal van der Waals functional that was trained on molecules, solids and surfaces, with spin. DFT starts from a learned potential's guess (PET-MAD or PET-OMat) where that lies near the starting structure, and from the starting structure too where the guess goes far. A few collinear magnetic orders are tried wherever a moment survives, and the relaxation keeps the starting symmetry unless such an order lowers it. All this is at 0 K, for perfectly ordered crystals, without zero-point energy, spin–orbit coupling or a Hubbard U. VASP gives the energies, forces and stresses, and our own optimiser moves the atoms and the cell, with the stress corrected for the finite cutoff."}, "structure": {"cell": {"a": 17.618, "b": 10.779, "c": 15.73, "beta": 116.84}, "sites": [["Te", "8f", 0.0022, 0.2331, 0.3907], ["Te", "8f", 0.1413, 0.4751, 0.8192], ["Cl", "8f", 0.001, 0.4931, 0.874], ["Cl", "8f", 0.0008, 0.0137, 0.3757], ["Cl", "8f", 0.1072, 0.2435, 0.0613], ["Cl", "8f", 0.1156, 0.2416, 0.5469], ["Cl", "8f", 0.1276, 0.251, 0.3137], ["Cl", "8f", 0.1311, 0.2546, 0.8103], ["Cl", "8f", 0.2404, 0.4907, 0.7559], ["Cl", "8f", 0.2424, 0.4802, 0.9826]], "relaxed_in": "BEEF-vdW", "starting_structure": "a measured one from the Crystallography Open Database", "before_relaxation": {"space_group": "C2/c", "cell": {"a": 17.076, "b": 10.404, "c": 15.252, "beta": 116.82}, "sites": [["Te", "8f", 0.0026, 0.233, 0.3911], ["Te", "8f", 0.1421, 0.4726, 0.819], ["Cl", "8f", 0.0004, 0.4872, 0.8784], ["Cl", "8f", 0.0009, 0.0115, 0.3774], ["Cl", "8f", 0.1064, 0.2408, 0.0585], ["Cl", "8f", 0.1166, 0.2384, 0.5472], ["Cl", "8f", 0.1334, 0.2482, 0.3156], ["Cl", "8f", 0.1339, 0.2503, 0.8107], ["Cl", "8f", 0.2426, 0.4855, 0.7566], ["Cl", "8f", 0.2451, 0.4745, 0.9826]]}}, "values": {"volume_Å3_per_atom": 33.32, "density_g_per_cm3": 2.69, "formation_energy_eV_per_atom": -0.756, "band_gap_eV": 3.08, "least_direct_gap_eV": 3.13, "magnetic_order": "none"}, "measured": ["Measured at an unlisted temperature: a = 17.076 Å, b = 10.404 Å, c = 15.252 Å and β = 116.82° (Buss and Krebs, Inorganic Chemistry 10, 2795, 1971; COD 4344202). The relaxed volume is 10.2% larger. In the measured cell, the relaxed fractional coordinates put every atom within 0.10 Å of its measured place."], "notes_on_the_results": {"notes": ["Relaxed TeCl₄: space group C2/c, 40 atoms in the primitive cell, 33.32 Å³ per atom, 2.69 g/cm³", "Neighbours: Te1 and Te2 have 6 Cl (3 at 2.37 to 2.38 and 3 at 2.95 to 2.99 Å) [TeCl₃ trigonal pyramid]. Cl1 and Cl5 have 3 Te at 2.95 to 2.99 Å. Cl2, Cl3, Cl4, Cl6, Cl7 and Cl8 have 1 Te at 2.37 to 2.38 Å.", "The strongest bonds, judged by their lengths, form separate Te₄Cl₁₆ groups, and the shortest contact between those is Cl–Cl at 3.80 Å.", "Formation energy: −0.756 eV per atom, from trigonal Te (space group P3_121) and Cl₂ molecules.", "Magnetism: no moments survive from a start with parallel spins.", "Band gap (BEEF-vdW): 3.08 eV, indirect, from a point near k = (0.69, 0, −0.43) to the zone-boundary point k = (0.5, 0.5, 0). The least direct gap is 3.13 eV, at a point near k = (0.58, 0.42, 0). Here k is in the reciprocal axes of the conventional cell."]}, "run_times": {"this_calculation": ["The learned potential PET-MAD, first guess at the structure, which DFT may not use (40 atoms): 17 s on 4 vCPUs (AMD EPYC).", "VASP, BEEF-vdW single point (40 atoms, 9 k-points, spin-polarised, light settings): 5.4 min on 32 vCPUs (AMD EPYC).", "The learned potential PET-OMat, finite-difference Hessian to precondition DFT's relaxation, 2 runs (40 atoms): 15 to 20 s each on 4 vCPUs (AMD EPYC).", "VASP, BEEF-vdW relaxation, 2 runs (40 atoms): 17 min (18 k-points, 3 steps) and 19 min (9 k-points, 5 steps) on 32 vCPUs (AMD EPYC).", "VASP, BEEF-vdW single point with band energies (40 atoms, 15 k-points, bands at 69 k-points): 24 min on 32 vCPUs (AMD EPYC).", "Together these used 35 vCPU-hours."]}}